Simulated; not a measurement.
{"formula": "BaCu2In5", "space_group": "Immm", "property": "plasma frequency and Fermi velocity", "method": {"name": "r²SCAN", "program": "The DFT code and BoltzTraP2 26.3.1", "known_error": "In our tests on 28 metals, its plasma frequencies missed the measured ones by 13% in the median and were mostly too high, most of all in the magnets Fe and FeSn, at 1.7 and 2.6 times the measured."}, "notes": ["BoltzTraP2 interpolated the bands from 2280 irreducible k-points. The sums over the Fermi surface are at 300 K, without spin–orbit coupling. The plasma frequency is Drude's, unscreened. All electrons are taken to have one mean free path λ, which isn't calculated. Correlations that make electrons heavier are left out."], "structure": {"cell": {"a": 4.473, "b": 7.797, "c": 10.886}, "sites": [["Ba", "2a", 0, 0, 0], ["Cu", "4j", 0.5, 0, 0.2615], ["In", "2d", 0.5, 0, 0.5], ["In", "8l", 0, 0.1941, 0.3448]], "relaxed_in": "r²SCAN", "starting_structure": "a calculated one from the Alexandria database"}, "values": {"plasma_frequency_eV": 4.65, "rms_fermi_velocity_1e5_m_per_s": 7.79, "resistivity_times_mean_free_path_1e-16_ohm_m2": 18.7, "lowest_plasma_frequency_eV": 4.09, "highest_plasma_frequency_eV": 5.36, "resistivity_times_mean_free_path_along_best_axis_1e-16_ohm_m2": 14.7, "resistivity_times_mean_free_path_along_worst_axis_1e-16_ohm_m2": 22.5}, "ground_state": {"method": "r²SCAN", "program": "dft", "energy_above_hull_meV_per_atom": 38, "magnetic_order": "none"}, "notes_on_the_results": {"notes": ["The plasma frequency is 5.36 eV along a, 4.40 along c and 4.09 along b, with a root mean square of 4.65. On their own k-mesh, these sums have 0.32 states per eV and atom at the Fermi level.", "The resistivity times λ is 14.7 × 10⁻¹⁶ Ω m² along a, 20.9 along c and 22.5 along b, with a harmonic mean of 18.7.", "The remaining notes are on the crystal's structure and ground state.", "The crystal's relaxation began in space group C2/m with 8 atoms in the primitive cell, and ended within 0.03 Å of the higher symmetry of space group Immm."]}, "run_times": {"this_property": ["r²SCAN single point with band energies, 8 runs (8 atoms, 288 k-points): from 11 s (bands at 320 k-points) to 31 s (bands at 1,140 k-points) on 16 vCPUs (AMD EPYC), summing to 2.5 min.", "BoltzTraP2, band interpolation and Boltzmann transport, 4 runs (8 atoms, 4 bands): from 5 s (113 irreducible k-points) to 30 s (2,280 irreducible k-points) on 4 vCPUs (AMD EPYC), summing to 54 s.", "Together these used 44 vCPU-minutes."]}}